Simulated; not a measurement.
{"formula": "NaBePO4", "space_group": "I-4", "property": "band gap", "method": {"name": "HSE06, without phonons or spin–orbit coupling, but for the values that name the coupling", "program": "dft"}, "notes": ["HSE06's band edges were sought on its k-mesh, at points where the ground state's bands lie at or near their edges, and where its own levels pointed to a narrower gap. So a place that symmetry doesn't fix is usually taken from those bands, and is only rough.", "Coordinates of k are in the reciprocal axes of the conventional cell."], "caution": "The crystal's structure or ground state is in some doubt; see the notes after the results.", "values": {"band_gap_eV": 7.79, "gap_type": "indirect", "valence_top_at": "near k = (0.44, 0.32, 0)", "conduction_bottom_at": "Γ", "least_direct_gap_eV": 7.84, "least_direct_gap_at": "Γ", "band_gap_with_spin_orbit_eV": 7.79}, "structure": {"cell": {"a": 4.774, "c": 7.016}, "sites": [["Na", "2a", 0, 0, 0], ["Be", "2b", 0, 0, 0.5], ["P", "2c", 0, 0.5, 0.25], ["O", "8g", 0.1181, 0.2605, 0.3721]], "relaxed_in": "r²SCAN", "starting_structure": "a calculated one from the Alexandria database"}, "ground_state": {"method": "r²SCAN", "program": "dft", "energy_above_hull_meV_per_atom": 43, "band_gap_eV": 6.62, "magnetic_order": "none"}, "notes_on_the_results": {"notes": ["Spin–orbit coupling doesn't change the gap in r²SCAN on this structure, and so is taken not to change HSE06's.", "The remaining notes are on the crystal's structure and ground state.", "The crystal lies 43 meV per atom above another structure of this formula, in space group P2_1/c."], "on_the_method": {"known_error": "In our tests on 19 crystals other than halides to which it gave over 6 eV, HSE06 missed the measured gap, mostly an edge of absorption, by 0.65 eV on average, and was usually too narrow."}}, "run_times": {"this_property": ["HSE06 single point with band energies (7 atoms, 4×4×4 k-mesh, bands at 1 k-point): 6 s on 16 vCPUs (Intel Xeon).", "r²SCAN+SOC single point with band energies (7 atoms, 5×5×5 k-mesh, with a search for the band edges over many further k-points): 4 s on 16 vCPUs (AMD EPYC).", "Together these used 2.7 vCPU-minutes.", "Of these, the runs added for a study of the band edges with spin–orbit coupling (methods run: r²SCAN+SOC) used 64 vCPU-seconds.", "A calculation may also rest on runs that weren't added for it."]}}